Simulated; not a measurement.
{"formula": "Ti4V4Mo3", "space_group": "C2/m", "property": "plasma frequency and Fermi velocity", "method": {"name": "r²SCAN", "program": "The DFT code and BoltzTraP2 26.3.1", "known_error": "In our tests on 28 metals, its plasma frequencies missed the measured ones by 13% in the median and were mostly too high, most of all in the magnets Fe and FeSn, at 1.7 and 2.6 times the measured."}, "notes": ["BoltzTraP2 interpolated the bands from 4300 irreducible k-points. The sums over the Fermi surface are at 300 K, without spin–orbit coupling. The plasma frequency is Drude's, unscreened. All electrons are taken to have one mean free path λ, which isn't calculated. Correlations that make electrons heavier are left out.", "These are the figures of the magnetic order that is given, and can change much with that order.", "The remaining notes are on the crystal's structure and ground state.", "r²SCAN can give a metal moments that are too large, or that the real one lacks, and can choose the wrong order."], "values": {"plasma_frequency_eV": 2.6, "rms_fermi_velocity_1e5_m_per_s": 1.92, "resistivity_times_mean_free_path_1e-16_ohm_m2": 15.7, "lowest_plasma_frequency_eV": 1.72, "highest_plasma_frequency_eV": 3.36, "resistivity_times_mean_free_path_along_best_axis_1e-16_ohm_m2": 9.91, "resistivity_times_mean_free_path_along_worst_axis_1e-16_ohm_m2": 31.8}, "structure": {"cell": {"a": 27.621, "b": 4.377, "c": 2.786, "beta": 92.19}, "sites": [["Ti", "4i", 0.0894, 0, 0.7323], ["Ti", "4i", 0.2746, 0, 0.2153], ["V", "4i", 0.1789, 0, 0.3874], ["V", "4i", 0.4559, 0, 0.685], ["Mo", "2a", 0, 0, 0], ["Mo", "4i", 0.3657, 0, 0.9132]], "relaxed_in": "r²SCAN", "starting_structure": "a calculated one from the Alexandria database"}, "ground_state": {"method": "r²SCAN", "program": "dft", "energy_above_hull_meV_per_atom": 44, "magnetic_order": "antiferromagnetic"}, "notes_on_the_results": {"notes": ["The plasma frequency is 3.36 eV along c, 2.45 along b and 1.72 normal to the bc plane, with a root mean square of 2.60. On their own k-mesh, these sums have 1.07 states per eV and atom at the Fermi level.", "The resistivity times λ is 9.91 × 10⁻¹⁶ Ω m² along c, 16.9 along b and 31.8 normal to the bc plane, with a harmonic mean of 15.7."]}, "run_times": {"this_property": ["r²SCAN single point with band energies, 26 runs (22 atoms, 324 k-points, spin-polarised): from 86 s (bands at 85 k-points) to 3.9 min (bands at 320 k-points) on 16 vCPUs (AMD EPYC), summing to 59 min.", "BoltzTraP2, band interpolation and Boltzmann transport, 4 runs (22 atoms, 36 bands): from 6 s (85 irreducible k-points) to 21 s (1,412 irreducible k-points) on 4 vCPUs (AMD EPYC), summing to 41 s.", "BoltzTraP2, band interpolation and Boltzmann transport (22 atoms, 36 bands, 4,300 irreducible k-points): 55 s on 32 vCPUs (AMD EPYC).", "Together these used 16 vCPU-hours."]}}